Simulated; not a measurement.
{"material": "amorphous Si oxynitride with 76% N", "nominal_atomic_percent": {"N": 44.97, "O": 14.2, "Si": 40.83}, "how_its_cells_were_made": "The learned potential PET-MAD-S 1.6 cooled 6 melts of about 98 atoms (starting temperature 4000 to 4300 K) at 87 to 94 K/ps, with its pressure corrected to DFT's, to 45% of their starting temperature, and then to 300 K in a few ps. VASP, in r²SCAN+rVV10 without spin, then relaxed each glass's atoms and volume at 0 K. Springs kept the hot anions from pairing. So fast a quench leaves more disorder than a real glass has, and the composition may really crystallise or unmix.", "cell": "Number 5 of 6. One cell's values scatter about the glass's.", "atoms_in_the_cell": {"N": 44, "O": 14, "Si": 40}, "structure": {"method": "A learned potential's quench, last relaxed in r²SCAN+rVV10 by our DFT code.", "cubic_cell_side_angstrom": 10.37, "positions_angstrom": {"N": [[0.14, 6.95, 2.8], [1.77, 4.99, 5.77], [2.37, 2.57, 7.12], [0.98, 6.81, 7.59], [9.98, 5.15, 0.77], [2.96, 8.65, 7.53], [7.05, 0.18, 1.15], [3.81, 5.65, 1.26], [9.46, 8.58, 4.74], [0.28, 10.03, 9.23], [6.08, 6.83, 0.79], [7.63, 2.47, 5.99], [7.27, 6.88, 8.64], [5.4, 6.53, 3.49], [7.81, 2.95, 1.82], [9.44, 6.13, 5.5], [4.05, 1.45, 5.04], [1.77, 7.64, 5.13], [0.83, 2.58, 9.71], [7.18, 8.45, 2.91], [5.07, 3.06, 7.26], [7.99, 5.76, 2.78], [1.75, 4.76, 9.33], [1.57, 9.95, 1.28], [8.67, 7.69, 0.7], [2.87, 5.88, 3.47], [1.18, 7.45, 10.32], [6.33, 2.23, 9.71], [1.7, 3.74, 1.76], [9.76, 4.16, 3.32], [8.61, 8.68, 7.32], [3.77, 0.69, 2.65], [1.64, 2.6, 4.33], [5.37, 8.61, 7.92], [4.22, 6.53, 6.02], [6.5, 1.2, 3.67], [3.32, 9.58, 10.06], [7.7, 3.85, 8.0], [0.63, 9.78, 6.55], [0.99, 9.85, 3.8], [3.72, 6.57, 9.0], [6.94, 7.46, 5.49], [10.28, 3.75, 6.73], [4.37, 0.82, 7.95]], "O": [[7.23, 10.04, 5.47], [3.56, 2.75, 9.57], [8.81, 1.51, 10.12], [5.07, 9.29, 4.43], [6.33, 4.82, 5.59], [9.3, 1.01, 4.8], [7.71, 4.91, 0.19], [3.93, 3.39, 3.07], [9.39, 9.87, 2.0], [3.71, 8.37, 2.15], [0.15, 1.72, 2.31], [5.47, 4.65, 9.54], [9.5, 1.32, 7.76], [7.3, 9.98, 8.97]], "Si": [[3.97, 6.82, 2.56], [0.32, 5.51, 6.53], [4.03, 9.63, 8.47], [1.43, 3.33, 5.91], [1.54, 9.18, 10.15], [3.93, 1.89, 6.66], [2.19, 3.16, 8.77], [3.18, 2.08, 3.69], [1.56, 8.28, 6.7], [3.26, 9.82, 1.49], [8.05, 9.1, 1.63], [0.86, 4.11, 0.28], [9.81, 9.8, 7.74], [0.6, 8.11, 3.94], [1.94, 6.43, 9.07], [4.21, 7.39, 7.54], [7.33, 0.85, 9.99], [7.14, 1.57, 2.17], [10.2, 1.31, 9.38], [5.72, 6.27, 5.17], [7.52, 6.66, 10.22], [4.92, 0.44, 3.94], [7.66, 1.15, 4.97], [2.73, 6.21, 5.11], [7.07, 8.48, 8.22], [3.05, 4.58, 2.34], [0.65, 3.11, 3.0], [10.23, 6.86, 1.04], [4.89, 2.23, 8.8], [6.71, 6.83, 2.45], [0.44, 0.14, 2.36], [6.64, 8.83, 4.51], [8.87, 2.88, 7.13], [6.92, 3.9, 9.52], [4.77, 5.96, 10.27], [8.61, 4.42, 1.85], [8.62, 7.63, 5.89], [6.53, 3.63, 6.66], [10.22, 10.07, 5.04], [9.45, 5.78, 3.74]]}}, "density": {"method": "The volume that VASP's r²SCAN+rVV10 gave after the learned potential's quench.", "known_error": "It was 4% from the measured density (root mean square) in 45 oxide glasses and dense films.", "g_per_cm3": 2.92}, "thermal_conductivity": {"method": "Calculated by the harmonic theory of Allen and Feldman, in r²SCAN+rVV10 without spin, by our plane-wave PAW DFT code. That relaxed the cell's atoms again at its volume, to 0.003 eV/Å, and found its force constants by perturbation theory, at 500 eV and Γ. They were interpolated to 4×4×4 wavevectors, with the long-ranged forces of the Born charges. A mode's diffusivity sums its couplings to the others by the heat flux, and we gave that sum's delta function a Gaussian's standard deviation of 1.8 meV, which is four spacings of the lower half of the modes. The modes have Bose–Einstein statistics, and the structure is frozen at every temperature. Anharmonicity, the long free paths of sound waves, any electrons' heat and a film's interfaces are left out.", "known_error": "It usually reads low, and it failed its check on films. For about 55 bulk oxide glasses at room temperature, it gave a median 0.8 of the measured value, and 0.65 to 1.1 for eight in ten. About a quarter of those were measured as diffusivities, which we multiplied by our own heat capacities. For 19 oxide and nitride films the median was 0.8 too, but that range was 0.5 to 1.6, and it predicted the changes between one laboratory's films no better than assuming none. In–Zn and In–Ga–Zn oxides read 0.45 to 0.75, and no oxide of Hf or Zr could be checked. Other temperatures are nearly unchecked, and the cold values can be much lower still, as Si₃N₄'s was at 100 K.", "cautions": ["Some of these results are doubtful; see the notes after them."], "at_300_k_w_per_m_k": 1.36, "along_x_y_and_z_at_300_k_w_per_m_k": [1.33, 1.43, 1.34], "by_temperature_w_per_m_k": {"100 K": 0.501, "150 K": 0.812, "200 K": 1.05, "250 K": 1.23, "300 K": 1.36, "400 K": 1.55, "500 K": 1.66, "600 K": 1.73}, "notes_on_the_results": {"cautions": ["In this cell, halving or doubling the Gaussian changes the value at 100 K by 17%."]}}, "dielectric_response": {"method": "Perturbation theory in r²SCAN+rVV10 by our DFT code, on a shifted 2×2×2 mesh, with the ions' part from the harmonic modes at Γ. One soft mode can dominate that part in a cell.", "known_error": "These weren't themselves checked against measurements. In 356 oxide cells both constants were a median 2% above those of a method in VASP, whose static constant erred by about 25% against measured oxides. That one was 1.6 to 1.8 times too high for five of nine films with much La or Zr, and only 0.4 to 0.6 of the four highest measured constants, those of Nb₂O₅, SrTa₂O₆, LaLuO₃ and a bismuth borate.", "electronic_dielectric_constant": 3.68, "static_dielectric_constant": 7.39, "mean_born_charges_e": {"N": -2.35, "O": -2.01, "Si": 3.29}}, "run_times": ["r²SCAN+rVV10 relaxation, perturbation theory with a field and Allen–Feldman sums in our DFT code (98 atoms): 373 s on 16 vCPUs (AMD EPYC)."]}